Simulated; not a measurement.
{"property": "core-level binding energies and their shifts (XPS)", "surface": "hydroxylated α-Al₂O₃(0001), with 15.3 bridging OH per nm²", "species": "CF3COOH (trifluoroacetic acid), adsorbed whole. Its H is bonded to 1 O of the surface. It donates 1 hydrogen bond and accepts 2 hydrogen bonds.", "structure_from": "r²SCAN+rVV10 in our DFT code relaxed it, after a search with a learned potential. It's the lowest structure found in which the adsorbate stays whole, and its reactions, which may lead lower, weren't searched for. In that functional it lies at -1.18 eV from the clean slab and the free adsorbate.", "series": ["Core levels after adsorption of the carboxylic acids, RCOOH, on hydroxylated α-Al₂O₃(0001), with 15.3 bridging OH per nm², changing the group R", "Core levels after adsorption of CF3COOH on hydroxylated crystalline oxides, changing the oxide", "Core levels after adsorption of CF3COOH on the metals, nitrides and oxides that meet in selective deposition, changing the surface", "Core levels after adsorption of CF3COOH on α-Al₂O₃(0001), changing how the surface is ended"], "slab": "The slab was cut from the bulk crystal, with 4 Al–O₃–Al layers, of which the lowest is held. Each outer Al was replaced by three H. Its back is bare and relaxed. Here its cell has 49 Al, 86 O, 22 H, 2 C and 3 F in all, on 1.37 nm², which makes 0.73 of the added species per nm².", "definition": "A binding energy is the energy that takes one electron out of that atom's core shell, with the other electrons relaxed and the nuclei held, as in the main line of an X-ray photoelectron spectrum (XPS). It counts from the clean face's vacuum level, with the substrate's own lines held where they are on the clean face, as spectra are aligned in practice. A measured spectrum counts from the sample's Fermi level, and so lies several eV lower, so it's the distances between the lines here, the substrate's included, that compare with one. A shift is this line less the other, so that a positive one is a higher binding energy. Its initial-state part is the change in the depth of the shell's Kohn–Sham level without a hole, and its final-state part is the rest, which is negative where the hole is better screened. Satellites, multiplets and vibrations are left out.", "method": "Plane-wave PAW DFT in VASP 6.6.1, in r²SCAN, HSE06 and PBEsol, all on that one structure, with a cutoff of 450 eV, real-space projectors, Gaussian smearing of 0.05 eV, the Γ point, and the Coulomb kernel cut off across the vacuum. The PAW files are Al_GW, O, H, C and F. Each energy is the difference of two self-consistent total energies, with and without the hole (ΔSCF). The hole is spherical and has no spin, and the rest of the core is frozen. The runs have no spin. The electron leaves the slab. Our own classical correction turns the thin slab, with a hole in every cell, into a thick solid with one hole. It treats the hole as a charge in a layered dielectric (after Komsa and Pasquarello, Phys. Rev. Lett. 110, 095505, 2013), whose permittivity is the slab's own answer to a field in r²SCAN. With a hole the bands' fillings are held, with few or no empty bands, so VASP's warnings of too few bands and of their order are expected. The energy is minimised until a step gains under 3 meV, or for at most 16 steps (twice, if those still gain over 30), in PBEsol from the ground state's orbitals, and then in each other functional from the last one's. That aims at the state which grows out of the ground state, though where the hole pulls an empty level down, electrons can drift into it. Charges are Bader's, from critic2, and count the hole's own. They're only a rough guide to a shift, since a hole makes its atom's basin swell, and the border between two atoms of one element moves easily. So a species' gain of Bader electrons overstates what the hole draws from the slab, most of all where its atom is bonded to the surface. A bond here is a distance within about 0.4 Å of the sum of two covalent radii.", "scale": "The calculation gives only differences, so each functional is made to match one measured line of each element, which no shift depends on: F 1s at 694.31 eV in HF gas (as given by Beach, 1985); O 1s at 539.9 eV in H2O gas (as given by Ozaki et al., 2016); C 1s at 290.84 eV in CH4 gas (as given by Wang and Chong, 2025); Al 2p3/2 at 72.7 eV from the Fermi level in aluminium (as given by Preobrajenski et al., 2021), with HSE06 made to match r²SCAN on AlCl3 gas instead. ", "known_errors": "Our lab check was on OH, water and small molecules on oxides, half of them on TiO₂. r²SCAN missed 14 measured shifts between two lines of one element in one sample by 0.30 eV on average, or 11% of their mean size (HSE06 by 0.31 eV and PBEsol by 0.29 eV), and by 1.1 at most, and had the right sign in 14 of the 14 of 0.2 eV or more. It missed 4 distances between lines of unlike elements by 0.34 eV on average, or 0.16% (HSE06 by 0.26 eV and PBEsol by 0.53 eV), and by 0.5 at most. That met our own marks. It had no case like this one, with such a species on this sort of substrate, so these values' errors may be larger. The scale of Al is set in a metallic crystal, and carries over to other materials less well. On such scales r²SCAN's binding energies of gases were off from measurements by -0.1 to +0.1 eV for Sn, -1.2 to -0.3 eV for Ti, -1.1 to -0.3 eV for Cr, +0.3 to +0.4 eV for Fe and +0.2 to +0.9 eV for Co (at most 0.3%), and no other element was tested. A distance between such a line and another element's has that error too, and shifts between like compounds should be surer. On the molecules by which we chose the PAW files, r²SCAN's shifts differed on average from those of all-electron PySCF, whose whole core relaxes, by 0.03 eV for F (3%; 8 molecules; 0.01 eV in the final-state part alone), 0.03 eV for O (2%; 8 molecules; 0.05 eV in the final-state part alone), 0.05 eV for C (1%; 10 molecules; 0.03 eV in the final-state part alone) and 0.15 eV for Al (6%; 6 molecules; 0.09 eV in the final-state part alone). In tests on a few insulators and semiconductors, a line moved by 0.03 eV on average and 0.16 at most with the holes twice as far apart, at the same coverage (21 holes, in PBEsol); by 0.03 eV on average and 0.10 at most with a thicker slab (9 holes, in PBEsol); by 0.01 eV on average and 0.08 at most with a finer k-mesh (15 holes, in PBEsol); by 0.03 eV on average and 0.13 at most with a cutoff of 600 eV and exact projectors (9 holes, in r²SCAN). Between our thin slabs of one compound, the distance of the substrate's own lines from each other varies by up to about 0.4 eV (0.7 in SrTiO₃). No shift of a surface species from a free molecule was checked against measurements, and such a one also has the error of the face's vacuum level. The lines are for this coverage, and include the field of the species in the other cells. In three PBEsol tests outside metals, a quarter of the coverage moved a line by 0.14 to 0.37 eV, or 14 to 27% of the species' change to the vacuum level. A line also depends on its structure: bonds 0.02 Å shorter moved one molecule's Hf 4f by 0.22 eV.", "doubts_on_the_structure": ["It counts as whole, but has 1 O–H bond stretched by over 18%, and so has gone part of the way to a reaction."], "substrate": {"about": "Its own lines are of a hole on one atom near the clean slab's middle, which is only 4 Å under its outermost atoms, moved by their initial-state shifts to the mean of that element's atoms there.", "binding_energy_eV": {"Al 2p3/2": {"r²SCAN": 77.52, "HSE06": 77.42, "PBEsol": 77.28}, "O 1s": {"r²SCAN": 534.24, "HSE06": 534.16, "PBEsol": 534.34}}, "standard_deviation_of_those_atoms'_levels_in_r²SCAN_eV": {"Al": 0.13, "O": 0.04}, "electronic_permittivity_in_the_slab's_middle_in_r²SCAN": 3.1, "change_of_the_vacuum_level_from_the_clean_face's_in_r²SCAN_eV": 0.98}, "lines": [{"line": "F 1s", "atom": "F1", "which_is": "F in CF3COOH, bonded to C", "atoms_like_it_with_itself": 3, "bond_lengths_ang": {"C": [1.34]}, "height_over_the_clean_face's_outermost_heavy_atom_ang": 5.1, "binding_energy_eV": {"r²SCAN": 692.64, "HSE06": 692.68, "PBEsol": 692.6}, "shifts": [{"from": "free CF3COOH's F bonded to C", "eV": {"r²SCAN": -1.93, "HSE06": -1.94, "PBEsol": -1.94}, "initial-state_part_in_r²SCAN_eV": -1.25, "final-state_part_in_r²SCAN_eV": -0.68}], "in_r²SCAN": {"bader_charge_without_and_with_the_hole_e": [-0.66, 0.08], "species'_gain_of_bader_electrons_with_the_hole": 0.07, "correction_for_the_hole's_images_already_included_eV": 2.88}}, {"line": "O 1s", "atom": "O2", "which_is": "O in CF3COOH, bonded to H and C", "atoms_like_it_with_itself": 1, "bond_lengths_ang": {"H": [1.19], "C": [1.28]}, "height_over_the_clean_face's_outermost_heavy_atom_ang": 2.3, "binding_energy_eV": {"r²SCAN": 537.16, "HSE06": 537.1, "PBEsol": 537.15}, "shifts": [{"from": "the substrate's own line", "eV": {"r²SCAN": 2.92, "HSE06": 2.94, "PBEsol": 2.81}, "initial-state_part_in_r²SCAN_eV": 2.22, "final-state_part_in_r²SCAN_eV": 0.7}, {"from": "free CF3COOH's O bonded to H and C", "eV": {"r²SCAN": -4.21, "HSE06": -4.28, "PBEsol": -4.17}, "initial-state_part_in_r²SCAN_eV": -2.55, "final-state_part_in_r²SCAN_eV": -1.66}], "in_r²SCAN": {"bader_charge_without_and_with_the_hole_e": [-1.24, -0.7], "species'_gain_of_bader_electrons_with_the_hole": 0.13, "correction_for_the_hole's_images_already_included_eV": 2.56}}, {"line": "C 1s", "atom": "C3", "which_is": "C in CF3COOH, bonded to 2 O and C", "atoms_like_it_with_itself": 1, "bond_lengths_ang": {"O": [1.23, 1.28], "C": [1.55]}, "height_over_the_clean_face's_outermost_heavy_atom_ang": 3.0, "rerun": "So r²SCAN and HSE06 were run again from r²SCAN's own ground state, which stops sooner, with less of that transfer, and those are the values here. Where a transfer is real, the first value may be the better one. PBEsol's correction for the images takes the new dipole too. At first r²SCAN gave 293.16 eV.", "doubt": "Its energy was slow to settle, probably as electrons drifted into a level that the hole pulls down. So every functional's value may include some or all of that transfer, and a measured line may be split, or lie higher. ", "binding_energy_eV": {"r²SCAN": 293.61, "HSE06": 293.85, "PBEsol": 293.4}, "shifts": [{"from": "free CF3COOH's C bonded to 2 O and C", "eV": {"r²SCAN": -2.79, "HSE06": -2.8, "PBEsol": -2.84}, "initial-state_part_in_r²SCAN_eV": -1.51, "final-state_part_in_r²SCAN_eV": -1.28}], "in_r²SCAN": {"bader_charge_without_and_with_the_hole_e": [1.78, 0.58], "species'_gain_of_bader_electrons_with_the_hole": 0.19, "correction_for_the_hole's_images_already_included_eV": 2.6}}, {"line": "O 1s", "atom": "O4", "which_is": "O in CF3COOH, bonded to C", "atoms_like_it_with_itself": 1, "bond_lengths_ang": {"C": [1.23]}, "hydrogen_bonds": ["accepted from O, 2.00 Å from the H", "accepted from O, 1.93 Å from the H"], "height_over_the_clean_face's_outermost_heavy_atom_ang": 2.5, "binding_energy_eV": {"r²SCAN": 536.7, "HSE06": 536.66, "PBEsol": 536.73}, "shifts": [{"from": "the substrate's own line", "eV": {"r²SCAN": 2.46, "HSE06": 2.5, "PBEsol": 2.39}, "initial-state_part_in_r²SCAN_eV": 1.71, "final-state_part_in_r²SCAN_eV": 0.75}, {"from": "free CF3COOH's O bonded to C", "eV": {"r²SCAN": -2.77, "HSE06": -2.84, "PBEsol": -2.76}, "initial-state_part_in_r²SCAN_eV": -1.51, "final-state_part_in_r²SCAN_eV": -1.26}], "in_r²SCAN": {"bader_charge_without_and_with_the_hole_e": [-1.21, -0.68], "species'_gain_of_bader_electrons_with_the_hole": 0.11, "correction_for_the_hole's_images_already_included_eV": 2.61}}, {"line": "C 1s", "atom": "C5", "which_is": "C in CF3COOH, bonded to 3 F and C", "atoms_like_it_with_itself": 1, "bond_lengths_ang": {"F": [1.33, 1.34, 1.35], "C": [1.55]}, "height_over_the_clean_face's_outermost_heavy_atom_ang": 4.4, "binding_energy_eV": {"r²SCAN": 296.88, "HSE06": 297.14, "PBEsol": 296.67}, "shifts": [{"from": "free CF3COOH's C bonded to 3 F and C", "eV": {"r²SCAN": -2.25, "HSE06": -2.24, "PBEsol": -2.25}, "initial-state_part_in_r²SCAN_eV": -1.41, "final-state_part_in_r²SCAN_eV": -0.84}], "in_r²SCAN": {"bader_charge_without_and_with_the_hole_e": [1.87, 0.94], "species'_gain_of_bader_electrons_with_the_hole": 0.09, "correction_for_the_hole's_images_already_included_eV": 2.81}}, {"line": "O 1s", "atom": "O6", "which_is": "surface O bonded to 2 H and 2 Al", "atoms_like_it_with_itself": 1, "bond_lengths_ang": {"H": [0.98, 1.22], "Al": [1.87, 2.03]}, "hydrogen_bonds": ["donated to O, 2.05 Å from the H", "donated to O, 2.01 Å from the H"], "height_over_the_clean_face's_outermost_heavy_atom_ang": 0.0, "binding_energy_eV": {"r²SCAN": 536.61, "HSE06": 536.53, "PBEsol": 536.56}, "shifts": [{"from": "the substrate's own line", "eV": {"r²SCAN": 2.37, "HSE06": 2.37, "PBEsol": 2.22}, "initial-state_part_in_r²SCAN_eV": 1.71, "final-state_part_in_r²SCAN_eV": 0.66}], "in_r²SCAN": {"bader_charge_without_and_with_the_hole_e": [-1.47, -0.92], "correction_for_the_hole's_images_already_included_eV": 2.26}}], "agreement_of_the_functionals": {"shifts_whose_sign_they_agree_on": 8, "shifts_whose_sign_they_disagree_on": 0, "their_mean_span": "0.08 eV, or 3% of the shifts' mean size"}, "clean_face's_top_atoms'_binding_energies_in_r²SCAN_eV": ["O bonded to H and 2 Al, 0.0 Å deep: 535.89", "O bonded to 4 Al, 2.2 Å deep: 534.48"], "structure": {"about": "In Å, with z along the outward normal. The atoms with lines are numbered, and the rest of the species and the slab's nearest atoms follow.", "cell_ang": [[12.576, 0.0, 0.0], [-6.288, 10.891, 0.0], [0.0, 0.0, 22.0]], "atoms": ["F1 0.00 0.00 0.00", "O2 -0.11 -0.39 -2.75", "C3 -1.08 0.16 -2.12", "O4 -1.91 0.95 -2.55", "C5 -1.15 -0.28 -0.64", "O6 0.06 0.25 -5.06", "F -1.34 -1.61 -0.56", "F -2.14 0.31 0.02", "H -0.08 -0.04 -3.88", "H 0.80 0.89 -5.10", "Al 0.40 -1.32 -6.02", "H -2.49 0.20 -4.22", "H -1.57 2.03 -4.20", "Al -1.44 0.79 -6.33", "O -0.98 -0.81 -7.22", "O -1.65 2.25 -5.13", "O -2.56 -0.17 -5.12", "H -0.38 -2.65 -4.24", "O 1.51 -0.34 -7.23", "H 2.10 -1.58 -4.22", "O -0.73 -2.39 -5.09", "O -0.22 1.92 -7.22", "O 1.93 -1.76 -5.14", "O 2.84 0.70 -5.10", "O 1.03 2.89 -5.13", "H 1.18 3.14 -4.22", "H 3.20 0.42 -4.25", "Al -0.52 3.38 -5.96", "Al 1.30 1.29 -8.09", "Al 3.11 -0.79 -6.31", "H -3.77 2.42 -5.07"]}, "run_times": ["the ground state of a slab in VASP, in PBEsol and then r²SCAN and then HSE06, with its answer to a field (162 atoms): 1,497 s on 16 vCPUs (AMD EPYC).", "a core hole of a slab in VASP, in PBEsol and then r²SCAN and then HSE06, 6 runs (162 atoms): 913 to 1,457 s each on 16 vCPUs (AMD EPYC, Intel Xeon).", "a core hole of a slab in VASP, in r²SCAN and then HSE06 (162 atoms): 2,273 s on 16 vCPUs (AMD EPYC)."]}